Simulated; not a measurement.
{"property": "migration barrier of a dopant or an impurity", "host": "BN", "host_structure": "zinc-blende", "guest": "Cl", "defect": "interstitial Cl", "charge": -1, "unpaired_electrons": 0, "choice_of_charge": "A rough first look in r²SCAN tried the charges +1 and −1. This one was taken as the lowest of those over part of the gap. It needn't be the stable one at a given Fermi level.", "definition": "The highest point of the lowest path that was found on which the guest can travel without end in at least one direction, counted from the defect's lowest form (a form is a relaxed local minimum), at a fixed charge and spin. As for diffusion in equilibrium, the path needn't pass through that form, though a guest that starts there has to get out of it first. The guest may take a host atom's site while that atom stays beside it (within 3.3 Å for the lowest form, unless the path has a lower one, and about 4.7 Å on the way, or 0.3 Å more in the larger cell). It leaves out the energy to form the defect, and any trapping at others.", "method": "Plane-wave PAW DFT in our DFT code, on the host's r²SCAN lattice, with the supercell fixed and all atoms free. Forms were relaxed from many starts and joined by climbing-image elastic bands, in r²SCAN at 420 eV, in 128 sites with one mean-value k-point. The search then went on from its low forms and hops in 432 sites with the Γ point. In all it took 234 relaxations and 243 bands in r²SCAN. r²SCAN's barrier is from single points on the deciding structures, at 520 eV with one mean-value k-point. This spin's search had no spin polarisation, but single points showed that the saddle that is highest as a closed shell is lower once opposite spins may part. So the path's hops were relaxed again with spin polarisation and no net moment (broken symmetry), from the highest down, until the one that sets the barrier had been. Each kept its ends fixed, and began from the triplet's moments with those on one side reversed. Such a state mixes the singlet with higher spins, and the barrier has no spin projection. The HSE06 runs that are listed aren't used. A charged cell has a uniform background, and no correction, which would nearly cancel in a barrier. There is no zero-point, thermal, spin–orbit or added dispersion term.", "known_errors": "Against measured barriers of interstitials, r²SCAN missed 13 in covalent semiconductors, mostly silicon, by 0.11 eV on average (at worst 0.75 too low); 5 of H, Li and He in TiO₂, SnO₂ and In₂O₃ by 0.42 eV on average (at worst 1.15 too low); and 10 loosely measured ones, most in nitrides, by 0.43 eV on average (at worst 1.15 too low). HSE06 did about as well. None was of a halogen or in HfO₂, ZrO₂ or Al₂O₃, and a measured barrier can include trapping or be along a harder direction. The search can miss a lower form or path. A second one, with other random starts and twice the effort, moved 3 of 97 barriers by over 0.1 eV. VASP, on the same structures, came within 0.02 eV of 18 r²SCAN barriers of closed-shell defects in hosts with a gap, on average, and 0.11 at worst. None of those checks was of a broken-symmetry barrier, which needn't be nearer the truth than the closed shell's.", "doubts": ["Some of these results are doubtful; see the notes after them."], "migration_barrier_eV": {"r2SCAN": 2.55, "HSE06": null}, "r2SCAN_barrier_is_for_travel": "at least along [0 1 0], and perhaps in more directions, which were calculated only with closed shells", "why_null": {"HSE06": "HSE06 was run only as a closed shell, which in r²SCAN isn't the lowest electronic state at one or more of this path's saddles."}, "directions": null, "path": {"about": "Structures and energies here are r²SCAN's as relaxed, before the final single points, and energies count from form A. A letter stands for all of a form's copies by symmetry, and a hop may be taken either way. Up to five of the lowest forms are listed, with those on the path. Other atoms than those named may lie well off their sites. A hop with an expectation of S² was relaxed with spin polarisation, but for its ends, which keep the closed shell's structures, so that their energies are upper bounds. The forms and any other hops are closed shells. Apart from form A they may be too high for that reason, and so can't be ranked against the spin-polarised hops. The record's other entries that were calculated only with closed shells, such as its directions, are null.", "forms": {"A": {"r2SCAN_energy_eV": 0.0, "is": "Cl 0.8 Å from a site of B. Nearest to the guest are 1 B at 1.63 Å and 2 N at 1.70 to 1.74 Å."}, "B": {"r2SCAN_energy_eV": 0.17, "is": "Cl on a site of N, with a displaced N atom 2.6 Å from it. Nearest to the guest are 3 B at 1.84 to 1.89 Å and 1 B at 2.27 Å."}, "C": {"r2SCAN_energy_eV": 0.2, "is": "Cl on a site of N, with a displaced N atom 2.6 Å from it. Nearest to the guest are 3 B at 1.85 to 1.88 Å and 1 B at 2.27 Å."}, "D": {"r2SCAN_energy_eV": 0.31, "is": "Cl on a site of N, with a displaced N atom 2.6 Å from it. Nearest to the guest are 3 B at 1.83 to 1.91 Å."}, "E": {"r2SCAN_energy_eV": 0.49, "is": "Cl 0.9 Å from a site of N. Nearest to the guest are 1 N at 1.56 Å, 2 B at 1.69 Å and 1 B at 2.01 Å."}, "F": {"r2SCAN_energy_eV": 0.5, "is": "Cl 0.8 Å from a site of B, with a displaced B atom 1.6 Å from it. Nearest to the guest are 1 B at 1.59 Å and 2 N at 1.68 to 1.75 Å."}, "G": {"r2SCAN_energy_eV": 0.55, "is": "Cl 0.7 Å from a site of B, with a displaced B atom 1.5 Å from it. Nearest to the guest are 1 B at 1.52 Å and 2 N at 1.78 Å."}}, "hops": [{"hop": 1, "between": ["F", "A"], "largest_moves": "B by 0.7 Å and B by 0.6 Å", "r2SCAN_energies_along_it_eV": [0.5, 0.58, 0.56, 0.73, 0.0]}, {"hop": 2, "between": ["F", "G"], "largest_moves": "B by 0.5 Å", "r2SCAN_energies_along_it_eV": [0.5, 0.54, 0.59, 0.57, 0.55]}, {"hop": 3, "between": ["F", "E"], "largest_moves": "Cl by 1.1 Å", "r2SCAN_energies_along_it_eV": [0.5, 0.56, 1.52, 2.48, 0.54, 0.49], "is_the_highest": true, "its_moments_or_occupations_change_on_the_way": true, "expectation_of_S_squared_at_its_saddle": 0.89}, {"hop": 4, "between": ["E", "E"], "largest_moves": "Cl by 0.5 Å", "r2SCAN_energies_along_it_eV": [0.49, 0.52, 0.55, 0.54, 0.49]}], "a_sequence_of_hops_that_repeats": [1, 2, 2, 3, 4, 3, 1], "at_the_highest_saddle": "Nearest to the guest are 1 N at 1.53 Å, 1 B at 1.63 Å, 1 B at 1.91 Å and 1 N at 2.08 Å."}, "r2SCAN_as_relaxed_by_sites_in_the_supercell_eV": {"432": 2.48}, "structures": {"about": "The cells are the host's r²SCAN ones. The atoms are those within 4.5 Å of the guest, in Å from it, as r²SCAN relaxed them. The saddle needn't lie beside the lowest form.", "space_group": "F-43m (216)", "conventional_cell_ang": [[3.61, 0.0, 0.0], [0.0, 3.61, 0.0], [0.0, 0.0, 3.61]], "supercell_ang": [[0.0, 10.829, 10.829], [10.829, 0.0, 10.829], [10.829, 10.829, 0.0]], "lowest_form": ["Cl 0.00 0.00 0.00", "B 0.27 -0.27 -1.58", "N -1.19 1.19 0.21", "N 1.21 -1.21 0.32", "B -1.91 0.07 1.04", "B -0.07 1.91 1.04", "B 1.93 -0.10 1.06", "B 0.09 -1.93 1.06", "N 0.90 0.92 1.94", "N -0.92 -0.90 1.94", "B 1.43 -1.43 -1.17", "N 0.96 0.99 -1.99", "N -0.99 -0.96 -1.99", "B 1.77 1.78 -0.88", "B -1.78 -1.77 -0.88", "B -0.01 0.01 2.81", "B -1.89 1.89 -0.86", "N 2.69 0.87 0.06", "N -0.87 -2.69 0.06", "N 0.86 2.70 0.05", "N -2.70 -0.86 0.05", "B -0.02 1.86 -2.74", "B -1.86 0.01 -2.74", "B 1.87 0.05 -2.78", "B -0.05 -1.87 -2.78", "N 2.71 -0.85 -1.82", "N 0.85 -2.71 -1.82", "N -0.92 2.73 -1.77", "N -2.73 0.92 -1.77", "N -2.78 0.93 1.93", "N -0.93 2.78 1.93", "N 2.79 -0.93 1.96", "N 0.93 -2.79 1.96", "B 3.59 -0.02 -0.86", "B 0.02 -3.59 -0.86", "B -0.02 3.61 -0.85", "B -3.61 0.02 -0.85", "B 1.80 1.81 2.80", "B -1.81 -1.80 2.79", "B -1.83 1.83 2.81", "B 1.83 -1.83 2.82", "N -0.93 0.93 -3.61", "N 0.90 -0.90 -3.66", "N 0.91 -0.91 3.70", "N -0.92 0.92 3.69", "N -2.78 2.78 0.06", "N 2.82 -2.82 0.17", "B 3.59 1.80 0.96", "B -1.80 -3.59 0.96", "B 1.79 3.60 0.96", "B -3.60 -1.79 0.96", "B 1.87 -3.62 0.97", "B 3.62 -1.87 0.97", "B -1.84 3.65 0.97", "B -3.65 1.84 0.97", "N 2.69 2.71 -1.76", "N -2.71 -2.69 -1.76", "N 2.69 2.71 1.86", "N -2.71 -2.69 1.86"], "highest_saddle": ["Cl 0.00 0.00 0.00", "N 1.44 -0.52 0.08", "B -0.24 0.65 -1.48", "B -0.33 -1.49 1.15", "N -1.24 1.66 0.16", "B 1.95 0.51 0.96", "B -1.98 0.59 0.94", "N -1.10 -0.42 1.94", "N -1.09 -0.43 -2.03", "N 0.83 1.40 1.81", "N -1.05 -2.25 0.02", "B -1.91 -1.28 -0.93", "B -0.15 2.35 0.92", "B 1.91 -1.36 -0.95", "N 0.87 1.47 -1.95", "B -0.10 0.50 2.72", "N -2.81 -0.37 -0.01", "N 0.82 -2.17 -1.80", "N 0.81 -2.22 1.84", "B 1.72 2.32 -0.92", "N 2.69 1.46 -0.01", "B -0.09 -1.31 -2.77", "B -1.95 2.37 -0.89", "B -0.09 -3.08 -0.89", "N 0.80 3.21 -0.01", "N 2.70 -0.39 -1.88", "B 1.77 0.51 -2.77", "N 2.73 -0.39 1.88", "B -1.96 0.53 -2.80", "B 1.73 -1.29 2.72", "N 2.73 -2.27 -0.01", "B -1.95 -1.30 2.77", "B -0.09 2.36 -2.76", "N -2.82 1.43 -1.83", "B 1.73 -3.09 0.89", "N -2.86 1.44 1.86", "B 3.56 0.53 -0.93", "N 0.82 -0.39 3.62", "N 0.83 -0.39 -3.65", "B -1.93 -3.12 0.91", "N -1.00 3.24 -1.82", "B -3.70 0.53 -0.92", "N -1.00 3.27 1.85", "B 3.58 -1.31 0.91", "B 1.71 2.31 2.71", "N -2.81 -2.19 -1.82", "N -1.00 1.43 3.62", "N -2.83 -2.20 1.82", "B -3.70 -1.28 0.90", "B -1.91 2.34 2.72", "N -1.00 1.44 -3.67", "N 0.82 -3.99 0.00", "B -0.09 -3.11 2.73", "B -0.10 4.12 -0.91", "B 3.55 2.35 0.89", "N -2.86 3.29 0.00", "N -1.01 -2.21 3.64", "N -0.99 -2.22 -3.65", "B 1.72 -3.09 -2.71", "N 4.45 -0.39 -0.01", "N -0.99 -3.99 -1.81", "B -3.73 2.35 0.91"]}, "notes_on_the_results": {"doubts": ["The path was chosen, and its forms were relaxed, as closed shells. Only its highest hops were then relaxed with spin polarisation, so another path could be lower."]}, "warnings_in_any_run_including_those_set_aside": {"cutoff_below_recommended": "The cutoff of 420 eV is below the recommended 500 eV.", "barrier_in_doubt": "The path is highest at an end point, so it has no barrier, to the accuracy of force_tolerance.", "neb_end_point": "The first end point is at least 0.233 eV higher than another geometry on the same side of the energy maximum, so the barrier from this end point is underestimated.", "lost_moment": "An atom or the cell lost its initial magnetic moment.", "changed_spin": "The magnetic moment of an atom or the cell changed by 0.1 Bohr magnetons between two SCF runs.", "changed_order": "The magnetic order differs from the initial order or from that of an earlier SCF run.", "neb_electronic_states": "The barrier may be based on energies from two different electronic states.", "gap_may_close": "At the last end point: The band gap may be spurious or overestimated because this calculation uses exact exchange with too few k-points."}, "run_times": ["a first look at one charge, with several r²SCAN relaxations side by side, in our DFT code (129 atoms): 99 s on 16 vCPUs (AMD EPYC).", "a stretch of the search, which is many r²SCAN relaxations and elastic bands, in our DFT code, 10 runs (129 to 433 atoms): 1,602 to 10,331 s each on 16 vCPUs (AMD EPYC, Intel Xeon).", "r²SCAN single point, in our DFT code, 6 runs (129 atoms): 10 to 18 s each on 16 vCPUs (AMD EPYC).", "r²SCAN single point, at the higher cutoff and on the finer mesh, in our DFT code, 5 runs (433 atoms): 54 to 134 s each on 16 vCPUs (AMD EPYC).", "relaxations in r²SCAN and then in HSE06, in our DFT code, 3 runs (129 atoms): 61 to 146 s each on 16 vCPUs (AMD EPYC).", "elastic bands in r²SCAN and then in HSE06, with their ends' relaxations, in our DFT code, 2 runs (129 atoms): 410 to 740 s each on 16 vCPUs (AMD EPYC).", "HSE06 single point, in our DFT code, 2 runs (129 atoms): 43 to 83 s each on 16 vCPUs (AMD EPYC).", "r²SCAN single points that test a closed shell against spin-polarised states, in our DFT code (433 atoms): 170 s on 16 vCPUs (AMD EPYC).", "r²SCAN elastic band with opposite spins free to part, with its single points, in our DFT code (433 atoms): 2,805 s on 16 vCPUs (Intel Xeon).", "r²SCAN and HSE06 single points that test a closed shell against spin-polarised states, in our DFT code, 2 runs (129 atoms): 101 to 109 s each on 16 vCPUs (AMD EPYC)."]}